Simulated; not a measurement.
{"formula": "MgAu2F8", "space_group": "I-4", "property": "spin–orbit splittings at the band edges", "method": {"name": "r²SCAN with spin–orbit coupling", "program": "dft", "known_error": "In our tests on 11 semiconductors with no atom heavier than tellurium, r²SCAN's split-off energies were typically 5% under the measured ones (in Carrier and Wei, arXiv:cond-mat/0403409), while its gaps are usually too narrow, and its spin splittings have had only one test against measurement (Sakano et al., arXiv:1205.3005)."}, "notes": ["The bands, and so the gap, were made self-consistent with spin–orbit coupling, with no atom moved.", "Coordinates of k are in the reciprocal axes of the conventional cell.", "The remaining notes are on the crystal's structure and ground state.", "In our tests on compounds of Rh, Ir, Pd, Pt or Au with oxygen or a halogen, the gap in r²SCAN was typically 30 to 50% narrower than HSE06's, which may itself be too wide.", "With spin–orbit coupling a gap in r²SCAN is usually too narrow, so it needn't be nearer the real one than the gap without."], "structure": {"cell": {"a": 9.199, "c": 7.117}, "sites": [["Mg", "2a", 0, 0, 0], ["Mg", "2c", 0, 0.5, 0.25], ["Au", "8g", 0.1965, 0.2449, 0.6147], ["F", "8g", 0.0169, 0.1551, 0.6851], ["F", "8g", 0.0697, 0.7017, 0.3048], ["F", "8g", 0.08, 0.6009, 0.9567], ["F", "8g", 0.1177, 0.1728, 0.0367]], "relaxed_in": "r²SCAN", "starting_structure": "a guess, made by putting other elements into another crystal's structure, and relaxing or resizing it with learned potentials"}, "values": {"r²SCAN_gap_without_the_coupling_eV": 2.72, "r²SCAN_gap_with_the_coupling_eV": 2.61, "valence_top_at": "near k = (0.58, 0.42, 0)", "conduction_bottom_at": "Γ", "valence_spin_splitting_meV": 18, "valence_spin_splitting_coefficient_α_eV_Å": 0.12, "conduction_spin_splitting_meV": 0, "conduction_spin_splitting_coefficient_α_eV_Å": "under 0.05"}, "ground_state": {"method": "r²SCAN", "program": "dft", "energy_above_hull_meV_per_atom": 66, "magnetic_order": "none"}, "notes_on_the_results": {"notes": ["Without the coupling, neither edge is a threefold level that lies clear of the other bands, so no split-off energy is given.", "Spins at the valence edge: the band's two branches lie 18 meV apart. The edge lies 0.080 Å⁻¹ from the zone-boundary point k = (0.5, 0.5, 0), where time reversal makes them meet, and 4.9 meV higher than the band there. Near that point they part by 2αk, with a linear coefficient α of 0.12 eV Å along [1 −2 0] and next to nothing across it. The spins keep mostly to one axis, roughly along [3 −1 0]. Their component along it makes up 99% of their squared length, with each direction of k weighted by its splitting squared. The points that are equivalent to it, or nearly, have other axes, and over them all the share is 50%. Rashba's pattern makes up 23% of the spins' squared length, with the same weights.", "Spins at the conduction edge: the band's two branches lie within 1 meV of each other. Near Γ they have no splitting that is linear in k, or one with a coefficient under 0.05 eV Å. The fit gives about 0.011, which is too small to be resolved here.", "The remaining notes are on the crystal's structure and ground state.", "The crystal lies 66 meV per atom above another structure of this formula, a measured one (COD 1510402) in space group P2_1/c."]}, "run_times": {"this_property": ["r²SCAN+SOC single point with band energies (22 atoms, 32 k-points, with a search for the band edges over many further k-points): 60 s on 16 vCPUs (Intel Xeon)."]}}